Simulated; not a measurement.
{"material": "amorphous Hf₀.₆Zr₀.₄O₂ on SiGe₃", "family": "amorphous insulators on silicon, germanium and other cubic channels", "design": {"channel": "SiGe3", "host": "Hf", "guest": "Zr", "share": 0.4, "nitrogen": 0}, "what": "one cell of amorphous Hf₀.₆Zr₀.₄O₂", "formula": "Hf20Zr13O66", "method": "Quenched from the melt with the learned potential PET-MAD, which also gave the vibrations, and relaxed with its cell in r²SCAN (our DFT code). The gap with vibrations is from one snapshot, so its difference from the gap at rest is noisy. A gap is at Γ. It passes over one filled level for every 20 anions, and up to as many empty ones that are spread over fewer than ten atoms. The optical permittivity is from r²SCAN in VASP.", "check_against_measurements": {"summary": "This method failed its check, against internal photoemission from one group on 12 channels and photoemission from seven groups on silicon. Between channels, a change in the insulator's conduction edge over the channel's valence edge was 0.68 eV off (root mean square), where 0.5 was allowed and predicting no change gives 0.70. A change of insulator was 0.69 eV off for electrons, against 0.64, and 0.87 for holes, against 0.92. Without silica, both were about twice as far off as predicting no change. Against internal photoemission, the conduction edges of insulators other than silica lay 0.5 eV too low on silicon, on average, and 0.5 eV too high on germanium. Barriers for holes were 0.7 eV too high on average, and Al₂O₃'s and HfO₂'s on silicon 0.9 to 2.3 eV too high. Nine of the alloy channels weren't compared, SiGe among them. The channel's gap, which the barrier for electrons subtracts, is unchecked, as are the density, the permittivity and the bonds.", "properties": {}}, "caveats": ["By our own rule, a cell is partly crystallised if its cations' strongest Bragg peak is over half a perfect crystal's. Glassy ones have 0.15 to 0.4 of it, and some lie between.", "The hybrid's gaps of these glasses can miss those of real films by about 2 eV either way. Silica's is 9.9 eV against a measured 8.9 (Afanas'ev and Stesmans, 2000)."], "quench_ps": 13.8, "partly_crystallised": false, "density_g_cm3": 7.631, "optical_permittivity_zz": 4.362, "gap_ev": {"r2scan": 4.346, "hse06": 5.437, "dielectric_dependent_pbe0": 6.003, "dielectric_dependent_pbe0_with_vibrations": 5.864}, "cations": {"Hf": {"anions_around": 6.4, "median_bond_angstrom": 2.107}, "Zr": {"anions_around": 6.615, "median_bond_angstrom": 2.118}}, "largest_force_left_ev_angstrom": 0.023, "structure_from_learned_potential": {"lattice_angstrom": [[10.864, 0.0, 0.0], [0.0, 10.864, 0.0], [0.0, 0.0, 10.864]], "sites_fractional": [["Hf", 0.1985, 0.0261, 0.4192], ["O", 0.9328, 0.1658, 0.1207], ["O", 0.6198, 0.9597, 0.5047], ["O", 0.6682, 0.9778, 0.7844], ["Hf", 0.4629, 0.5305, 0.9212], ["Zr", 0.9087, 0.4543, 0.2716], ["Zr", 0.4235, 0.9588, 0.1266], ["Hf", 0.4868, 0.6228, 0.2752], ["O", 0.255, 0.1953, 0.3662], ["O", 0.5875, 0.7726, 0.6838], ["O", 0.8408, 0.0472, 0.6245], ["Hf", 0.1236, 0.3249, 0.8468], ["O", 0.8035, 0.7964, 0.4648], ["O", 0.0646, 0.3673, 0.2354], ["O", 0.4917, 0.4688, 0.7439], ["Zr", 0.9631, 0.7124, 0.4168], ["Hf", 0.7039, 0.4367, 0.751], ["O", 0.8125, 0.0259, 0.3598], ["Hf", 0.7871, 0.1636, 0.7614], ["O", 0.7883, 0.7189, 0.0098], ["O", 0.5024, 0.2685, 0.3232], ["O", 0.8202, 0.0808, 0.9299], ["O", 0.0174, 0.2448, 0.5172], ["O", 0.071, 0.6088, 0.2213], ["O", 0.3613, 0.1425, 0.1269], ["Hf", 0.1963, 0.766, 0.6127], ["O", 0.8341, 0.3072, 0.6394], ["O", 0.0014, 0.6059, 0.9608], ["Zr", 0.7536, 0.8982, 0.9646], ["Hf", 0.6699, 0.8725, 0.33], ["Hf", 0.5122, 0.1044, 0.4452], ["O", 0.0503, 0.0927, 0.3241], ["O", 0.848, 0.5404, 0.7099], ["O", 0.2793, 0.5672, 0.9812], ["Hf", 0.4623, 0.2923, 0.1273], ["Hf", 0.9635, 0.7206, 0.0969], ["O", 0.4275, 0.3379, 0.9389], ["Hf", 0.4428, 0.2741, 0.7506], ["O", 0.0006, 0.1967, 0.8257], ["O", 0.3333, 0.6501, 0.5916], ["Hf", 0.9245, 0.0006, 0.2156], ["O", 0.1549, 0.7713, 0.4255], ["O", 0.136, 0.0602, 0.086], ["O", 0.6543, 0.5034, 0.2843], ["O", 0.3945, 0.779, 0.1762], ["Zr", 0.2614, 0.7587, 0.9199], ["Zr", 0.5103, 0.6309, 0.5783], ["O", 0.625, 0.7294, 0.2019], ["O", 0.0014, 0.8353, 0.2631], ["O", 0.6477, 0.4884, 0.5712], ["O", 0.1754, 0.4311, 0.5072], ["O", 0.1556, 0.3289, 0.0248], ["Zr", 0.0248, 0.0498, 0.9468], ["O", 0.5398, 0.7305, 0.4216], ["O", 0.8168, 0.4285, 0.1077], ["Zr", 0.1638, 0.2065, 0.1928], ["Hf", 0.7001, 0.582, 0.1047], ["O", 0.5329, 0.9966, 0.2872], ["O", 0.1372, 0.9725, 0.833], ["O", 0.1533, 0.7775, 0.0708], ["O", 0.2723, 0.9474, 0.2739], ["O", 0.4443, 0.7129, 0.8819], ["O", 0.143, 0.716, 0.7861], ["O", 0.436, 0.0791, 0.7715], ["O", 0.3482, 0.9221, 0.9585], ["O", 0.6538, 0.5279, 0.917], ["Zr", 0.8546, 0.1716, 0.4749], ["O", 0.3545, 0.042, 0.5273], ["Hf", 0.6274, 0.3803, 0.4192], ["Hf", 0.9593, 0.6594, 0.786], ["O", 0.8514, 0.636, 0.2287], ["Hf", 0.4935, 0.8999, 0.8203], ["O", 0.6603, 0.2042, 0.4956], ["Hf", 0.7393, 0.8805, 0.6341], ["O", 0.4583, 0.4958, 0.4231], ["O", 0.8492, 0.8119, 0.783], ["O", 0.6246, 0.2186, 0.0944], ["Zr", 0.258, 0.0387, 0.7116], ["O", 0.509, 0.5123, 0.1075], ["O", 0.1428, 0.9545, 0.5831], ["Zr", 0.1914, 0.4929, 0.134], ["O", 0.9425, 0.9024, 0.0301], ["O", 0.072, 0.4623, 0.7454], ["O", 0.9349, 0.5285, 0.444], ["O", 0.3033, 0.3657, 0.217], ["O", 0.6233, 0.2514, 0.7497], ["O", 0.7562, 0.9273, 0.163], ["O", 0.572, 0.9204, 0.9973], ["Hf", 0.0004, 0.4146, 0.58], ["O", 0.8, 0.323, 0.8759], ["O", 0.8086, 0.3231, 0.3591], ["Hf", 0.3182, 0.3641, 0.4272], ["O", 0.3281, 0.8623, 0.7252], ["O", 0.2977, 0.5942, 0.2612], ["Zr", 0.2164, 0.7658, 0.2468], ["O", 0.423, 0.2801, 0.5607], ["O", 0.2517, 0.2329, 0.7559], ["Zr", 0.7908, 0.2549, 0.0436], ["O", 0.0142, 0.7017, 0.5985]]}, "structure_after_r2scan": {"lattice_angstrom": [[11.173, 0.306, 0.365], [0.306, 10.454, -0.065], [0.365, -0.065, 10.848]], "sites_fractional": [["Hf", 0.1555, 0.0748, 0.4557], ["O", 0.8956, 0.1435, 0.1159], ["O", 0.6097, 0.9544, 0.5058], ["O", 0.6561, 0.9891, 0.7627], ["Hf", 0.4689, 0.5366, 0.9223], ["Zr", 0.9204, 0.4425, 0.2584], ["Zr", 0.4658, 0.9504, 0.1183], ["Hf", 0.4794, 0.6316, 0.2687], ["O", 0.2399, 0.2189, 0.3739], ["O", 0.5851, 0.7666, 0.679], ["O", 0.8355, 0.031, 0.6038], ["Hf", 0.1249, 0.3715, 0.8912], ["O", 0.8049, 0.7823, 0.4553], ["O", 0.0743, 0.3462, 0.2244], ["O", 0.4916, 0.4838, 0.7385], ["Zr", 0.9743, 0.6945, 0.4189], ["Hf", 0.6971, 0.4379, 0.7317], ["O", 0.7868, 0.0192, 0.3508], ["Hf", 0.7584, 0.1475, 0.7415], ["O", 0.844, 0.6846, 0.9743], ["O", 0.5032, 0.2664, 0.3207], ["O", 0.8342, 0.0665, 0.8975], ["O", 0.0362, 0.2202, 0.5409], ["O", 0.0621, 0.594, 0.2508], ["O", 0.3855, 0.1352, 0.1275], ["Hf", 0.1812, 0.7693, 0.6227], ["O", 0.8269, 0.2963, 0.619], ["O", 0.0535, 0.5329, 0.0122], ["Zr", 0.7789, 0.8857, 0.953], ["Hf", 0.6724, 0.8629, 0.3266], ["Hf", 0.5044, 0.1076, 0.4489], ["O", 0.002, 0.082, 0.3574], ["O", 0.844, 0.5366, 0.7004], ["O", 0.2878, 0.5686, 0.9707], ["Hf", 0.4728, 0.2997, 0.1224], ["Hf", 0.9809, 0.7026, 0.0998], ["O", 0.4472, 0.339, 0.9357], ["Hf", 0.4331, 0.2867, 0.7486], ["O", 0.0039, 0.2492, 0.9129], ["O", 0.326, 0.6541, 0.5933], ["Hf", 0.9176, 0.992, 0.2192], ["O", 0.1458, 0.7667, 0.4358], ["O", 0.1104, 0.0624, 0.1122], ["O", 0.65, 0.5029, 0.2656], ["O", 0.3905, 0.8047, 0.2006], ["Zr", 0.2617, 0.7754, 0.9152], ["Zr", 0.5017, 0.6328, 0.5733], ["O", 0.6148, 0.7356, 0.1768], ["O", 0.0034, 0.8231, 0.262], ["O", 0.6458, 0.4906, 0.5551], ["O", 0.164, 0.4426, 0.5108], ["O", 0.2171, 0.3212, 0.0373], ["Zr", 0.0243, 0.0619, 0.96], ["O", 0.5455, 0.7311, 0.4132], ["O", 0.8257, 0.4206, 0.0963], ["Zr", 0.2058, 0.1943, 0.189], ["Hf", 0.7078, 0.5787, 0.0946], ["O", 0.5362, 0.9944, 0.2891], ["O", 0.1569, 0.9845, 0.858], ["O", 0.1628, 0.7583, 0.0818], ["O", 0.2282, 0.9854, 0.2991], ["O", 0.4422, 0.7199, 0.8789], ["O", 0.1229, 0.7257, 0.8043], ["O", 0.4326, 0.0865, 0.7674], ["O", 0.3624, 0.9266, 0.9714], ["O", 0.6566, 0.535, 0.91], ["Zr", 0.852, 0.1643, 0.4629], ["O", 0.3351, 0.0608, 0.533], ["Hf", 0.6277, 0.3775, 0.4038], ["Hf", 0.9494, 0.6503, 0.7851], ["O", 0.8478, 0.6301, 0.2133], ["Hf", 0.4961, 0.9008, 0.8144], ["O", 0.6545, 0.2007, 0.4841], ["Hf", 0.7326, 0.8702, 0.6183], ["O", 0.4584, 0.505, 0.4182], ["O", 0.8329, 0.8096, 0.7729], ["O", 0.6327, 0.2184, 0.0825], ["Zr", 0.263, 0.0544, 0.718], ["O", 0.5073, 0.5112, 0.1059], ["O", 0.1392, 0.9621, 0.6088], ["Zr", 0.2015, 0.5023, 0.14], ["O", 0.9567, 0.8893, 0.0213], ["O", 0.0548, 0.4717, 0.7519], ["O", 0.9329, 0.509, 0.4427], ["O", 0.3185, 0.3759, 0.2273], ["O", 0.6091, 0.2569, 0.7261], ["O", 0.7693, 0.8987, 0.1542], ["O", 0.595, 0.907, 0.9771], ["Hf", 0.9991, 0.4063, 0.587], ["O", 0.7801, 0.3098, 0.8468], ["O", 0.8112, 0.3197, 0.3493], ["Hf", 0.3158, 0.3815, 0.4279], ["O", 0.3276, 0.8643, 0.7332], ["O", 0.2946, 0.6127, 0.2628], ["Zr", 0.2086, 0.8003, 0.2591], ["O", 0.4154, 0.2924, 0.5585], ["O", 0.2451, 0.258, 0.7746], ["Zr", 0.794, 0.2551, 0.0191], ["O", 0.0091, 0.6957, 0.6072]]}, "run_times": ["r²SCAN and HSE06 on the channel's crystal in our DFT code (8 atoms): 227 s on 16 vCPUs (AMD EPYC).", "melt, quench and vibrations of the glass with PET-MAD, 6 runs (99 atoms): 1,323 to 3,395 s each on 4 vCPUs (AMD EPYC, Intel Xeon).", "r²SCAN relaxation of the glass in our DFT code, 6 runs (99 atoms): 97 to 280 s each on 16 vCPUs (AMD EPYC, Intel Xeon).", "levels of the glass in our DFT code, once with HSE06 and twice with dielectric-dependent PBE0, 6 runs (99 atoms): 339 to 911 s each on 16 vCPUs (AMD EPYC, Intel Xeon).", "melt and quench of the insulator on the channel with PET-MAD, 10 runs (224 atoms): 622 to 1,335 s each on 16 vCPUs (AMD EPYC, Intel Xeon).", "r²SCAN relaxation of the stack in our DFT code, 10 runs (224 atoms): 238 to 698 s each on 16 vCPUs (AMD EPYC, Intel Xeon)."]}